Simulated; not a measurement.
{"series": "AlH2(acac)* → AlH(acac)* + H* (acac is acetylacetonate, C5H7O2), on the clean faces of conductors", "what_changes": "the face", "about": "These values are gathered from the members' own records, and the series may have further members that aren't given here. A pair of members is compared in the methods that have both. The methods disagree on it if two put it in opposite orders, each by more than any stated margin, and it's otherwise too close to tell if one is within that margin. Signs are counted likewise. A percentage is null where the mean size is within the margin. Agreement between methods doesn't show that they're right.", "quantities": [{"quantity": "the reaction's energy, in eV", "methods_and_checks": ["Plane-wave PAW DFT. rev-vdW-DF2 made the structures and vibrations, from starts that learned potentials proposed, and r²SCAN+rVV10, optB88-vdW and RPBE are single points on those structures. optB88-vdW is close kin to rev-vdW-DF2, so their agreement shows little, and RPBE has no dispersion, so it binds large fragments too weakly. A star marks what is adsorbed. Each fragment is alone in its cell on a clean face, where a film that grows is crowded and rough. Energies are electronic, with no zero-point energy unless they say so. Against 9 binding energies of H, O and small molecules on Ru, Rh and Ir, derived from measurements, the mean absolute error was 0.33 eV (29% of the mean size) in rev-vdW-DF2, 0.49 (43%) in r²SCAN+rVV10, 0.33 (29%) in optB88-vdW and 0.29 (25%) in RPBE. In rev-vdW-DF2, all of them were too strong. RPBE's error is mostly that of NH₃ and two alkanes, which it binds too weakly or not at all. In rev-vdW-DF2, 7 differences between them of over 0.2 eV (0.61 on average) were 25% off, and 100% had the right sign. So rev-vdW-DF2 missed our pass mark (0.2 eV and 25%, with differences under 50% off and 85% right in sign). Trends between faces are barely tested. No measured case had a halogen, a precursor or a large ligand, or was on Mo or a compound. In all 26 whole reactions that were checked against tabulated enthalpies (of metal halides, carbonyls and RuO₄), all four methods put the way from the gaseous precursor to the film too far uphill, by a mean 1.6 to 1.9 eV a molecule (47% to 57% of the mean size). Their spread doesn't show this error, and how it's shared among the steps is unknown."], "members": [{"member": "Al₃Sc(111)", "rev-vdW-DF2": -0.26, "r²SCAN+rVV10": -0.33, "optB88-vdW": -0.2, "RPBE": -1.15}, {"member": "Co(0001)", "rev-vdW-DF2": -0.89, "r²SCAN+rVV10": -1.08, "optB88-vdW": -0.92, "RPBE": -1.82}, {"member": "CoAl(110)", "rev-vdW-DF2": -0.09, "r²SCAN+rVV10": -0.06, "optB88-vdW": -0.07, "RPBE": -0.11}, {"member": "Cu(111)", "rev-vdW-DF2": -0.27, "r²SCAN+rVV10": -0.28, "optB88-vdW": -0.28, "RPBE": -0.26}, {"member": "Ir(111)", "note": "AlH2(acac)* is 3.65 eV higher in rev-vdW-DF2 in the lowest pose found with no bond past the usual limit.", "rev-vdW-DF2": -0.04, "r²SCAN+rVV10": -0.01, "optB88-vdW": -0.06, "RPBE": 0.04}, {"member": "IrAl(110)", "note": "AlH(acac)* is 0.52 eV higher in rev-vdW-DF2 in the lowest pose found with no bond past the usual limit.", "rev-vdW-DF2": -0.17, "r²SCAN+rVV10": -0.13, "optB88-vdW": -0.17, "RPBE": -0.17}, {"member": "Mo(110)", "rev-vdW-DF2": -0.34, "r²SCAN+rVV10": -0.43, "optB88-vdW": -0.25, "RPBE": -0.25}, {"member": "Ni(111)", "note": "AlH2(acac)* is 0.20 eV higher in rev-vdW-DF2 in the lowest pose found with no bond past the usual limit. AlH2(acac)* has a pose 0.19 eV lower in rev-vdW-DF2 that counts as broken, though its Al–H distance is only 2.24 Å, so its energy depends on where a bond is taken to end.", "rev-vdW-DF2": -0.84, "r²SCAN+rVV10": -0.69, "optB88-vdW": -0.86, "RPBE": -1.61}, {"member": "NiAl(100)", "note": "AlH2(acac)* is 0.28 eV higher in rev-vdW-DF2 in the lowest pose found with no bond past the usual limit.", "rev-vdW-DF2": 0.02, "r²SCAN+rVV10": 0.05, "optB88-vdW": -0.01, "RPBE": -0.01}, {"member": "NiAl(110)", "rev-vdW-DF2": -0.16, "r²SCAN+rVV10": -0.19, "optB88-vdW": -0.14, "RPBE": -0.11}, {"member": "Ni₂Al₃(10-11)", "rev-vdW-DF2": -0.01, "r²SCAN+rVV10": 0.06, "optB88-vdW": -0.06, "RPBE": -0.04}, {"member": "Pt(111)", "note": "AlH(acac)* has a pose 0.86 eV lower in rev-vdW-DF2 that counts as broken, though its Al–H distance is only 2.22 Å, so its energy depends on where a bond is taken to end.", "rev-vdW-DF2": -2.78, "r²SCAN+rVV10": -3.08, "optB88-vdW": -2.68, "RPBE": -2.45}, {"member": "Rh(111)", "rev-vdW-DF2": -0.92, "r²SCAN+rVV10": -0.7, "optB88-vdW": -1.03, "RPBE": -1.84}, {"member": "RhAl(110)", "rev-vdW-DF2": -0.04, "r²SCAN+rVV10": -0.01, "optB88-vdW": -0.03, "RPBE": -0.03}, {"member": "Ru(0001)", "rev-vdW-DF2": -0.02, "r²SCAN+rVV10": 0.02, "optB88-vdW": 0.01, "RPBE": -0.01}, {"member": "RuAl(100)", "rev-vdW-DF2": 0.27, "r²SCAN+rVV10": 0.43, "optB88-vdW": 0.19, "RPBE": 0.21}, {"member": "RuAl(110)", "rev-vdW-DF2": 0.08, "r²SCAN+rVV10": 0.06, "optB88-vdW": 0.09, "RPBE": 0.18}, {"member": "η₂-CuAl(001)", "rev-vdW-DF2": 0.07, "r²SCAN+rVV10": 0.12, "optB88-vdW": 0.05, "RPBE": 0.01}, {"member": "θ-CuAl₂(001)", "note": "AlH2(acac)* moves an atom of the slab by 0.8 Å, so it doesn't simply lie on the face as that was cut. AlH(acac)* moves an atom of the slab by 0.76 Å, so it doesn't simply lie on the face as that was cut.", "rev-vdW-DF2": 0.13, "r²SCAN+rVV10": 0.31, "optB88-vdW": 0.09, "RPBE": 0.03}, {"member": "θ-CuAl₂(101)", "rev-vdW-DF2": -0.29, "r²SCAN+rVV10": -0.35, "optB88-vdW": -0.29, "RPBE": -0.35}], "agreement": {"margin": 0.05, "all methods but RPBE": {"on_each_member's_sign": {"agree": 14, "disagree": 1, "too_close_to_tell": 5}, "on_each_pair's_order": {"agree": 158, "disagree": 1, "too_close_to_tell": 31}}, "all methods": {"on_each_member's_sign": {"agree": 13, "disagree": 1, "too_close_to_tell": 6}, "on_each_pair's_order": {"agree": 150, "disagree": 9, "too_close_to_tell": 31}}, "r²SCAN+rVV10 against rev-vdW-DF2": {"on_each_member's_sign": {"agree": 15, "disagree": 0, "too_close_to_tell": 5}, "on_each_pair's_order": {"agree": 166, "disagree": 0, "too_close_to_tell": 24}, "mean_difference": 0.013, "mean_absolute_difference_as_percent_of_the_mean_size": 23.4, "mean_absolute_difference_in_changes_between_members_as_percent_of_their_mean_size": 22.9}, "optB88-vdW against rev-vdW-DF2": {"on_each_member's_sign": {"agree": 14, "disagree": 0, "too_close_to_tell": 6}, "on_each_pair's_order": {"agree": 162, "disagree": 0, "too_close_to_tell": 28}, "mean_difference": -0.0035, "mean_absolute_difference_as_percent_of_the_mean_size": 9.8, "mean_absolute_difference_in_changes_between_members_as_percent_of_their_mean_size": 9.7}, "RPBE against rev-vdW-DF2": {"on_each_member's_sign": {"agree": 13, "disagree": 0, "too_close_to_tell": 7}, "on_each_pair's_order": {"agree": 156, "disagree": 1, "too_close_to_tell": 33}, "mean_difference": -0.16, "mean_absolute_difference_as_percent_of_the_mean_size": 59.2, "mean_absolute_difference_in_changes_between_members_as_percent_of_their_mean_size": 62.7}}}, {"quantity": "the barrier, as the rise from the reactants to the highest of them, the top and the products, in eV", "methods_and_checks": ["Plane-wave PAW DFT. rev-vdW-DF2 made the structures and vibrations, from starts that learned potentials proposed, and r²SCAN+rVV10, optB88-vdW and RPBE are single points on those structures. optB88-vdW is close kin to rev-vdW-DF2, so their agreement shows little, and RPBE has no dispersion, so it binds large fragments too weakly. A star marks what is adsorbed. Each fragment is alone in its cell on a clean face, where a film that grows is crowded and rough. Energies are electronic, with no zero-point energy unless they say so. Against 15 barriers of small molecules on Ru, Rh, Ir and NiAl, derived from measurements (three are those of functionals that match molecular beams, one of them RPBE), the mean absolute error was 0.41 eV (46% of the mean size) in rev-vdW-DF2, 0.50 (55%) in r²SCAN+rVV10, 0.35 (39%) in optB88-vdW and 0.16 (18%) in RPBE. On average rev-vdW-DF2 put the 7 from the gas 0.56 eV (77%) too low, the 5 splittings on the surface 0.29 eV (31%) too low and the 3 recombinations 0.28 eV (22%) too high. In rev-vdW-DF2, 29 differences between them of over 0.2 eV (0.87 on average) were 58% off, and 86% had the right sign. So rev-vdW-DF2 missed our pass mark (0.2 eV and 25%, with differences under 50% off and 85% right in sign). RPBE met it. Trends between faces are barely tested. No measured case had a halogen, a precursor or a large ligand, or was on Mo or a silicide. In all 26 whole reactions that were checked against tabulated enthalpies (of metal halides, carbonyls and RuO₄), all four methods put the way from the gaseous precursor to the film too far uphill, by a mean 1.6 to 1.9 eV a molecule (47% to 57% of the mean size). Their spread doesn't show this error, and how it's shared among the steps is unknown."]}]}